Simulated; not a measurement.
{"formula": "RbLi6BiO6", "space_group": "R-3m", "property": "refractive index and optical absorption", "method": {"name": "r²SCAN by independent particles, moved to HSE06's gap, without excitons, local fields, phonons or spin–orbit coupling", "program": "dft", "known_error": "In our tests on 54 crystals with direct gaps over 1.2 eV, it missed the refractive index measured below the gap by 3% on average, while Abbe numbers were about a quarter too high, and absorption near the edge was often only half the measured."}, "notes": ["If p, d or f levels of Bi form a band edge, spin–orbit coupling mixes them, which can brighten a weak or forbidden transition, though not one that parity forbids, and can shrink the spread between polarisations.", "The onsets share the error of HSE06's gap. In our tests on 150 semiconductors to which it gave 1 to 4 eV, HSE06 missed the measured gap by 0.3 eV on average, and was up to about 1 eV too narrow in ionic ones.", "The remaining notes are on the crystal's structure and ground state.", "The gap in r²SCAN is typically 20 to 30% too narrow, by our tests."], "structure": {"cell": {"a": 8.448, "c": 7.331}, "sites": [["Rb", "3a", 0, 0, 0], ["Li", "18g", 0.3443, 0, 0.5], ["Bi", "3b", 0, 0, 0.5], ["O", "18h", 0.1235, 0.8765, 0.6545]], "relaxed_in": "r²SCAN", "starting_structure": "a calculated one, made by putting other elements into a structure from the Materials Project or the Crystallography Open Database and relaxing it with the learned potential PET-OMat"}, "values": {"refractive_index_at_long_wavelengths": 1.85, "electronic_permittivity": 3.42, "refractive_index_at_589_nm": 1.9, "refractive_index_at_589_nm_by_polarisation": {"across c": 1.91, "along c": 1.87}, "birefringence_at_long_wavelengths": 0.043, "birefringence_at_589_nm": 0.041, "abbe_number": 21, "onset_of_direct_absorption_at_1_per_μm_eV": 3.72, "onset_above_band_gap_eV": 0.48, "onset_of_direct_absorption_at_10_per_μm_eV": 4.08, "direct_absorption_at_589_nm_per_μm": 0, "efficiency_of_an_ideal_solar_cell_0.5_μm_thick_by_direct_absorption_percent": 0.4}, "ground_state": {"method": "r²SCAN", "program": "dft", "energy_above_hull_meV_per_atom": 0, "magnetic_order": "none"}, "notes_on_the_results": {"notes": ["Every transition is moved up by 1.05 eV, which makes the least direct gap 3.35 eV, as in HSE06. The band gap in HSE06 is 3.24 eV, and without phonons nothing is absorbed between the two.", "The transition across r²SCAN's least direct gap, at Γ, is forbidden or nearly so: its Kane energy 2|p|²/m is under 0.01 eV. The first transition at that point whose mean Kane energy is 1 eV or more lies 0.32 eV higher.", "Direct absorption that is under 1 per μm, but can still matter in a thick piece, begins at the least direct gap of 3.35 eV.", "Some polarisation reaches 1 per μm at 3.68 eV, and at 3.83 eV all of them do, a spread of 0.15 eV. By axis, it is first reached at 3.83 eV across c and 3.68 eV along c.", "Up to 10 eV, the mean ε₂, smoothed by 0.1 eV, has peaks of 2.6 at 4.8 eV, 0.61 at 6.1 eV, 3.5 at 7.4 eV and 4.5 at 8.9 eV."]}, "run_times": {"this_property": ["HSE06 single point with band energies (14 atoms, 80 k-points, bands at 3 k-points): 9 s on 16 vCPUs (AMD EPYC).", "r²SCAN single point with independent-particle optics (14 atoms, 5×5×5 k-mesh, 76 bands, k·p interpolation between the k-points): 25 s on 4 vCPUs (Intel Xeon).", "r²SCAN single point with independent-particle optics (14 atoms, 5×5×5 k-mesh, 1 k-point for the optics, 20 empty bands): 9 s on 4 vCPUs (Intel Xeon).", "Together these used 4.7 vCPU-minutes."]}}